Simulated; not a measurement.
{"material": "amorphous SiO₂/largely crystalline HfO₂ with an oxide layer of Ta, at 10.9×10¹⁴ cations/cm²", "family": "thinner and thicker dipole layers between amorphous silica and largely crystalline hafnia", "design": {"dopant": "Ta", "codopant": null, "share": 50, "cations": 12}, "added_cations_1e14_per_cm2": {"Ta": 10.88}, "method": "Learned potentials made this structure. NEP89 quenched the two films, and PET-MAD relaxed them, and then, with every mass set to 25 u, melted the middle of the stack at 5000 K, held it at 3200 K for 4.5 ps, cooled it to 1400 K in 9 ps and then to 100 K, and relaxed it. r²SCAN at 500 eV (PAW, Γ point, dipole correction) then relaxed it for up to 12 steps, towards 0.12 eV/Å. Atoms tagged 0 stayed where the potentials put them, and those tagged 2 moved as one body. The undoped stacks' and crystalline oxides' values were calculated beforehand in the DFT code, with the same PAW files. A threshold shift is the vacuum step of a blank, which is the same stack with a layer of HfO₂, less this stack's. The blank's layer has as many cations as this one. What HSE06 adds to the blank is taken from a blank with eight. No cell was tested for whether bonds still join the silica to the hafnia.", "check_against_measurements": "At this dose the method failed its check. With La, Al and Y, mean shifts from the blank were 0.37 V off, where predicting no shift gives 0.29, though the three came out in the measured order. From the stack with no layer, which wasn't the check's zero, they were 0.20 V off. The measured values were interpolated or scaled from other doses, and the other elements and quantities are unchecked at this one. Measured with Ta alone, in other stacks: about +0.1 V from a cap of unknown dose (Sato et al., VLSI Symposium 2008).", "limits": "There is no silicon channel, gate metal or fixed charge, and the layer was put at the interface by hand. The potentials have no explicit long-range electrostatics. PET-MAD's energies favour large dipoles more than r²SCAN's do, so it probably exaggerates differences between layers. The slab's free faces can set its gap. The melt's height is fixed by an assumed volume for each oxide, which the added thickness mostly repeats.", "note": "This is one small glass. Its step scatters from glass to glass by 0.6 to 1.2 V, depending on the layer, so only the mean of many is a prediction. A state's shares are as the DFT code divides it among the atoms, and another division would give other shares.", "zero_of_the_shifts": "The blank only adds HfO₂ to HfO₂, which should shift nothing, yet its vacuum step lies 0.41 ± 0.05 V from that of the stack with no layer, for an unknown cause. So the zero of these shifts is unsure by about that much, and those from the blank were mostly more negative than the measured ones. This layer's mean shift is negative from the blank and positive from the stack with no layer, so the calculation doesn't show which way it moves a threshold.", "threshold_shift_of_all_cells_V": {"mean": -0.365, "standard_error": 0.061, "cells": 128, "mean_from_the_stack_with_no_layer": 0.045}, "r2SCAN": {"vacuum_step_hafnia_less_silica_eV": -0.071, "slab_gap_eV": 3.244, "highest_filled_state_shares": {"O": 0.95, "Si": 0.0, "Hf": 0.05, "Ta": 0.0}, "lowest_empty_state_shares": {"O": 0.34, "Si": 0.0, "Hf": 0.02, "Ta": 0.63}, "threshold_shift_V": -1.656, "largest_force_left_eV_per_angstrom": 1.251, "dopants": {"Ta": {"effective_coordination_number": 5.21, "oxygen_bond_angstrom": 1.948, "share_of_its_oxygens_on_Si": 0.2, "share_of_its_oxygens_on_Hf": 0.5}}, "Si_O_Si_bridges": 41, "oxygens_on_one_Si": 13, "O_O_bonds": 0}, "structure_from_the_learned_potentials": {"cell_angstrom": [10.5, 10.5, 31.0], "elements": "O O O Si O Si Si Si Si O O O Si O O Si O O Si O Si O O Si O Si O Si O Si O O O O O Si O O Si O Si O O O O O O Si O O O O O O O Si O Si Si Si Si O Si O O O O O Si O O O O Hf O Hf Hf O O O O O O O O O Hf Hf O O O Hf O Hf O O O O Hf O Hf O O O Hf O Hf Hf O O O O Hf Hf Hf O Hf Hf O Hf O O O Hf Hf Hf O O O Hf O Hf O O O O O O O O Hf O O O O O O Ta O O O Ta O O O Ta O O Ta O Ta Ta Ta Ta O Ta O O O Ta Ta O O O O O O O O O O O O O O Ta", "tags": "101001111001011111000011000010001111110101010010000100011110101101010100221221221222211121211122222122112111212212211112111122121221112121111222111111111111111111111111111111111111111111", "positions_angstrom": [[2.712, 5.482, 10.004], [8.64, 5.703, 7.403], [2.55, 9.928, 8.902], [5.654, 4.928, 6.593], [6.681, 10.021, 8.702], [6.099, 1.038, 9.023], [0.503, 6.04, 13.052], [3.014, 5.03, 11.518], [1.566, 4.819, 9.074], [6.353, 4.644, 8.04], [8.553, 8.902, 7.285], [3.34, 7.719, 15.729], [1.719, 0.686, 8.384], [0.745, 2.266, 12.236], [7.636, 6.095, 11.981], [7.231, 8.567, 17.04], [4.758, 1.18, 9.956], [0.437, 10.221, 11.985], [2.967, 1.622, 5.815], [2.766, 3.223, 5.504], [8.082, 9.222, 8.782], [2.188, 3.916, 7.873], [7.769, 7.773, 9.631], [1.405, 2.667, 10.849], [8.873, 7.211, 5.256], [7.969, 4.474, 8.25], [9.904, 9.843, 5.244], [2.728, 4.519, 6.457], [9.748, 5.041, 13.207], [0.227, 0.651, 5.785], [0.451, 7.987, 6.625], [4.494, 1.259, 5.321], [7.862, 3.498, 12.264], [9.302, 9.831, 9.649], [8.012, 4.304, 9.852], [2.528, 8.375, 9.229], [1.447, 1.525, 9.739], [5.944, 7.979, 11.517], [8.563, 2.838, 5.862], [3.016, 3.275, 11.202], [8.208, 5.837, 5.832], [8.514, 8.565, 11.941], [2.876, 1.287, 7.409], [5.568, 3.296, 11.195], [8.455, 3.114, 7.476], [5.592, 3.574, 5.728], [1.82, 5.168, 12.6], [9.53, 8.482, 6.071], [0.432, 0.506, 7.4], [6.58, 5.996, 5.785], [1.726, 0.815, 5.123], [1.033, 8.209, 9.829], [4.114, 5.325, 6.719], [0.811, 6.047, 8.412], [7.326, 1.817, 5.446], [7.458, 7.553, 11.25], [4.047, 1.239, 12.576], [4.474, 2.054, 11.333], [4.397, 7.618, 11.677], [1.43, 6.865, 7.16], [7.171, 3.237, 10.804], [1.761, 5.754, 6.008], [8.138, 4.932, 13.018], [0.687, 3.924, 10.106], [8.563, 4.352, 5.176], [4.234, 5.977, 11.962], [5.712, 1.647, 7.56], [3.672, 8.01, 10.291], [5.797, 2.002, 5.989], [6.082, 3.83, 16.881], [2.737, 7.598, 7.79], [9.898, 2.016, 5.481], [8.297, 3.066, 24.064], [9.771, 10.065, 25.448], [9.657, 1.4, 21.622], [9.773, 3.065, 25.449], [1.934, 8.315, 24.345], [6.996, 6.433, 20.33], [0.567, 4.813, 25.816], [3.047, 6.565, 24.061], [2.168, 10.156, 17.591], [5.768, 6.567, 23.867], [8.626, 1.316, 25.877], [3.375, 4.815, 25.875], [8.295, 6.568, 24.065], [3.699, 4.93, 18.389], [5.723, 3.045, 21.73], [3.328, 9.32, 14.597], [0.566, 8.316, 25.819], [2.044, 3.234, 20.325], [5.767, 10.065, 23.868], [5.515, 10.129, 21.742], [3.653, 8.07, 18.426], [0.373, 6.567, 21.708], [0.52, 3.064, 23.861], [5.815, 1.315, 25.824], [3.049, 3.065, 24.06], [8.626, 8.317, 25.877], [4.521, 3.064, 25.451], [4.441, 1.407, 21.851], [7.184, 1.316, 24.352], [3.374, 1.316, 25.874], [3.212, 1.629, 18.421], [5.52, 6.203, 16.747], [7.186, 4.816, 24.351], [9.763, 8.427, 21.833], [3.002, 8.198, 20.541], [0.41, 10.142, 21.593], [0.518, 10.064, 23.862], [4.367, 4.687, 21.95], [0.518, 6.566, 23.862], [8.627, 4.818, 25.876], [5.609, 6.593, 21.814], [7.182, 8.316, 24.354], [1.936, 4.813, 24.345], [1.613, 1.547, 22.226], [8.196, 8.266, 20.446], [2.901, 1.279, 20.482], [9.649, 5.222, 16.588], [4.518, 10.065, 25.452], [1.785, 7.93, 22.228], [9.435, 6.51, 20.173], [1.661, 4.822, 22.21], [4.369, 10.19, 17.823], [1.935, 1.316, 24.345], [9.771, 6.566, 25.448], [1.123, 8.586, 19.664], [5.815, 4.814, 25.821], [9.844, 3.702, 19.774], [4.518, 6.564, 25.451], [5.77, 3.064, 23.867], [8.182, 1.203, 20.312], [6.945, 4.818, 22.182], [6.944, 1.338, 22.18], [3.373, 8.315, 25.873], [2.405, 10.02, 21.336], [0.566, 1.316, 25.816], [4.276, 6.522, 20.341], [6.978, 10.102, 20.36], [9.546, 4.783, 21.978], [0.442, 3.156, 21.688], [3.046, 10.065, 24.061], [8.295, 10.066, 24.064], [5.814, 8.315, 25.826], [9.409, 9.962, 19.782], [4.5, 8.378, 21.964], [0.98, 0.75, 19.691], [8.884, 1.043, 16.245], [1.814, 6.12, 17.115], [0.268, 7.231, 12.037], [8.622, 2.918, 16.166], [7.241, 5.326, 16.437], [8.761, 1.735, 18.291], [1.497, 9.85, 14.271], [4.305, 10.113, 19.875], [3.159, 4.849, 20.428], [7.696, 8.315, 18.526], [5.632, 1.335, 17.872], [8.249, 4.942, 20.526], [7.943, 9.954, 16.432], [3.754, 6.647, 17.277], [0.598, 0.881, 13.588], [10.223, 8.838, 11.065], [0.484, 9.804, 18.467], [1.844, 6.239, 20.207], [0.274, 6.694, 16.361], [0.086, 0.578, 16.775], [7.34, 3.122, 20.365], [3.45, 2.99, 16.443], [2.135, 1.638, 16.675], [9.57, 3.52, 17.873], [10.396, 8.318, 17.182], [7.467, 5.025, 14.536], [7.755, 7.224, 16.234], [0.816, 2.976, 17.421], [0.697, 6.727, 14.537], [3.838, 8.456, 12.919], [6.98, 8.258, 22.173], [9.394, 0.902, 14.364], [3.685, 0.356, 15.887], [7.244, 1.853, 9.908], [4.667, 3.225, 19.896], [8.019, 4.816, 18.294], [1.519, 1.918, 14.868], [5.674, 8.986, 16.907], [4.729, 3.003, 17.902]]}, "structure_after_r2SCAN": {"cell_angstrom": [10.5, 10.5, 31.0], "elements": "O O O Si O Si Si Si Si O O O Si O O Si O O Si O Si O O Si O Si O Si O Si O O O O O Si O O Si O Si O O O O O O Si O O O O O O O Si O Si Si Si Si O Si O O O O O Si O O O O Hf O Hf Hf O O O O O O O O O Hf Hf O O O Hf O Hf O O O O Hf O Hf O O O Hf O Hf Hf O O O O Hf Hf Hf O Hf Hf O Hf O O O Hf Hf Hf O O O Hf O Hf O O O O O O O O Hf O O O O O O Ta O O O Ta O O O Ta O O Ta O Ta Ta Ta Ta O Ta O O O Ta Ta O O O O O O O O O O O O O O Ta", "tags": "101001111001011111000011000010001111110101010010000100011110101101010100221221221222211121211122222122112111212212211112111122121221112121111222111111111111111111111111111111111111111111", "positions_angstrom": [[2.851, 5.369, 9.934], [8.64, 5.703, 7.403], [2.665, 9.986, 8.884], [5.654, 4.928, 6.593], [6.681, 10.021, 8.702], [6.11, 1.031, 9.017], [0.605, 6.124, 12.827], [3.15, 5.003, 11.469], [1.606, 4.838, 9.062], [6.353, 4.644, 8.04], [8.553, 8.902, 7.285], [4.028, 8.492, 15.35], [1.719, 0.686, 8.384], [0.731, 2.301, 12.145], [7.789, 6.076, 11.823], [7.716, 8.896, 16.818], [4.777, 1.157, 9.984], [0.438, 10.205, 12.071], [2.967, 1.622, 5.815], [2.766, 3.223, 5.504], [8.082, 9.222, 8.782], [2.188, 3.916, 7.873], [7.831, 7.775, 9.593], [1.439, 2.684, 10.806], [8.873, 7.211, 5.256], [7.969, 4.474, 8.25], [9.904, 9.843, 5.244], [2.728, 4.519, 6.457], [9.948, 5.033, 13.045], [0.227, 0.651, 5.785], [0.451, 7.987, 6.625], [4.494, 1.259, 5.321], [7.978, 3.505, 12.246], [9.27, 9.906, 9.638], [8.019, 4.268, 9.842], [2.571, 8.427, 9.187], [1.452, 1.524, 9.726], [6.014, 7.958, 11.469], [8.563, 2.838, 5.862], [3.106, 3.166, 11.246], [8.208, 5.837, 5.832], [8.545, 8.596, 11.913], [2.876, 1.287, 7.409], [5.649, 3.191, 11.33], [8.455, 3.114, 7.476], [5.592, 3.574, 5.728], [1.941, 5.224, 12.491], [9.53, 8.482, 6.071], [0.432, 0.506, 7.4], [6.58, 5.996, 5.785], [1.726, 0.815, 5.123], [1.051, 8.379, 9.716], [4.114, 5.325, 6.719], [0.811, 6.047, 8.412], [7.326, 1.817, 5.446], [7.533, 7.552, 11.209], [4.259, 1.028, 12.616], [4.535, 1.988, 11.37], [4.457, 7.604, 11.564], [1.43, 6.865, 7.16], [7.238, 3.198, 10.831], [1.761, 5.754, 6.008], [8.342, 4.977, 12.894], [0.744, 3.958, 10.104], [8.563, 4.352, 5.176], [4.376, 5.95, 11.874], [5.712, 1.647, 7.56], [3.75, 7.918, 10.14], [5.797, 2.002, 5.989], [6.58, 4.261, 16.682], [2.737, 7.598, 7.79], [9.898, 2.016, 5.481], [8.904, 3.533, 23.753], [10.377, 10.532, 25.138], [10.278, 1.831, 21.321], [10.379, 3.532, 25.138], [2.54, 8.782, 24.035], [7.549, 6.87, 20.064], [1.173, 5.28, 25.506], [3.653, 7.032, 23.75], [2.612, 10.693, 17.207], [6.374, 7.034, 23.556], [9.232, 1.783, 25.566], [3.981, 5.282, 25.564], [8.902, 7.035, 23.754], [4.241, 5.423, 18.063], [6.28, 3.509, 21.427], [3.725, 10.042, 14.001], [1.172, 8.782, 25.509], [2.59, 3.72, 19.995], [6.373, 10.532, 23.557], [6.076, 10.586, 21.447], [4.018, 8.514, 18.091], [0.953, 7.044, 21.397], [1.127, 3.531, 23.55], [6.421, 1.782, 25.513], [3.655, 3.532, 23.75], [9.233, 8.784, 25.567], [5.127, 3.531, 25.14], [5.037, 1.86, 21.536], [7.79, 1.783, 24.042], [3.98, 1.783, 25.563], [3.686, 2.11, 18.073], [6.042, 6.633, 16.405], [7.792, 5.283, 24.04], [10.337, 8.916, 21.507], [3.576, 8.696, 20.198], [1.081, 10.566, 21.336], [1.124, 10.531, 23.551], [4.961, 5.149, 21.566], [1.125, 7.032, 23.551], [9.234, 5.285, 25.566], [6.162, 7.058, 21.51], [7.788, 8.783, 24.043], [2.542, 5.28, 24.035], [2.232, 2.026, 21.909], [8.755, 8.716, 20.163], [3.488, 1.774, 20.15], [10.25, 5.676, 16.406], [5.124, 10.532, 25.141], [2.337, 8.457, 21.912], [9.994, 6.963, 19.902], [2.264, 5.305, 21.887], [4.831, 10.656, 17.422], [2.541, 1.782, 24.034], [10.378, 7.032, 25.138], [1.643, 9.085, 19.454], [6.422, 5.281, 25.51], [10.395, 4.153, 19.507], [5.125, 7.031, 25.14], [6.376, 3.531, 23.556], [8.744, 1.652, 20.103], [7.534, 5.273, 21.9], [7.534, 1.794, 21.885], [3.98, 8.782, 25.562], [3.056, 10.509, 21.053], [1.172, 1.783, 25.506], [4.822, 7.028, 20.033], [7.526, 10.547, 20.064], [10.14, 5.243, 21.707], [1.038, 3.62, 21.39], [3.652, 10.532, 23.751], [8.901, 10.533, 23.754], [6.42, 8.782, 25.516], [9.898, 10.441, 19.369], [5.073, 8.852, 21.638], [1.571, 1.184, 19.412], [9.153, 1.487, 16.236], [2.492, 6.563, 16.45], [0.224, 7.118, 11.652], [9.121, 3.416, 15.969], [7.723, 5.732, 16.244], [9.18, 2.258, 18.107], [1.781, 10.129, 14.216], [4.835, 10.587, 19.478], [3.713, 5.349, 20.051], [8.212, 8.589, 18.274], [6.075, 1.792, 17.417], [8.812, 5.393, 20.281], [8.359, 10.323, 16.315], [4.283, 7.273, 16.772], [0.668, 1.042, 13.597], [10.236, 8.909, 11.02], [1.002, 10.264, 18.201], [2.374, 6.717, 19.873], [0.813, 7.137, 16.021], [0.383, 0.993, 16.566], [7.885, 3.582, 20.096], [3.892, 3.474, 16.073], [2.615, 2.116, 16.326], [10.1, 4.012, 17.608], [11.028, 8.722, 16.906], [7.749, 5.276, 14.371], [8.292, 7.621, 15.933], [1.313, 3.401, 17.129], [0.828, 7.066, 14.137], [3.785, 8.531, 12.654], [7.551, 8.716, 21.877], [9.47, 1.226, 14.285], [4.143, 0.884, 15.512], [7.253, 1.833, 9.908], [5.166, 3.594, 19.575], [8.543, 5.295, 18.056], [1.78, 2.234, 14.573], [6.151, 9.304, 16.753], [5.146, 3.483, 17.593]]}, "run_times": ["melt and quench of 2 cells with the learned potential PET-MAD, 64 runs (186 atoms): 2,757 to 5,511 s each on 4 vCPUs (AMD EPYC, Intel Xeon).", "r²SCAN relaxation, 128 runs (186 atoms): 140 to 1,916 s each on 16 vCPUs (AMD EPYC, Intel Xeon).", "HSE06 single point, 4 runs (186 atoms): 699 to 1,373 s each on 16 vCPUs (AMD EPYC, Intel Xeon)."]}